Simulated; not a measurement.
{"formula": "Mn3SnGe2", "space_group": "P6/mmm", "property": "phonon-limited electrical resistivity", "method": {"name": "Harmonic phonons and their coupling to each spin's electrons by linear response in PBEsol, without spin–orbit coupling, and then the Boltzmann equation with the spins held in the ground state's order, whose result our own script scales to the converged plasma energies", "program": "dft", "known_error": "It leaves out magnons and disorder of the spins, and in our tests it gave 0.24 to 0.79 times the measured resistivities of seven magnets that are ordered at 300 K, and Fe's current a polarisation of 21%, against 77% measured in a film (arXiv:2412.20531)."}, "notes": ["The mesh of phonons stands for a supercell 12 Å wide.", "The resistivity that is given without an axis is the inverse of the conductivity's mean over directions, any mean free path is a mean too, and each plasma energy a root mean square.", "Magnons and disorder of the spins are left out. They add to the resistivity and mix the two spins' currents, the more so the nearer the ordering temperature is, which isn't calculated here.", "A magnet's phonons are interpolated plainly, with no correction from the mesh for the Fermi surface, which can put λ a fifth or more off.", "These numbers are for spins that are held in order, which can itself make directions differ. If the real crystal orders only below 300 K, or not at all, then at 300 K its current isn't polarised, and any disordered moments may scatter more than the phonons do.", "It's in PBEsol since we don't run r²SCAN's linear response on magnets.", "The remaining notes are on the crystal's structure and ground state.", "r²SCAN puts grey tin, the reference for Sn, about 0.1 eV per atom too far below white tin, the metal (against the real difference in Mehl et al., arXiv:2010.07168). So a metal's formation energy can be about 0.1 eV too high for each Sn atom, as our fit to measured intermetallics also finds, with a wide scatter. That changes its energy above the hull only where elemental Sn is a competing phase.", "r²SCAN can give a metal moments that are too large, or that the real one lacks, and can choose the wrong order.", "r²SCAN's large moments on Mn made several metals' volumes over 5% too large in our tests."], "caution": "Some of these results are doubtful; see the notes after them.", "values": {"resistivity_300K_microohm_cm": 61, "resistivity_by_axis_300K_microohm_cm": {"a": 150, "c": 28}, "current_weighted_mean_free_path_300K_nm": 3.9, "size_of_the_currents_spin_polarisation_percent": 0, "carriers_by_spin": {"each": {"plasma_energy_eV": 1.9, "states_at_fermi_level_per_eV_per_atom": 0.37, "electron_phonon_coupling_lambda": 0.46, "transport_electron_phonon_coupling": 0.44}}}, "structure": {"cell": {"a": 5.437, "c": 4.007}, "sites": [["Mn", "3f", 0.5, 0, 0], ["Sn", "1a", 0, 0, 0], ["Ge", "2d", "1/3", "2/3", 0.5]], "relaxed_in": "r²SCAN", "starting_structure": "a calculated one from the Open Quantum Materials Database"}, "ground_state": {"method": "r²SCAN", "program": "dft", "energy_above_hull_meV_per_atom": 82, "magnetic_order": "antiferromagnetic"}, "notes_on_the_results": {"notes": ["The values aren't for the structure given, but for the one to which it relaxes again in PBEsol, where its volume is 9.8% smaller and its cell's proportions change by 3%. The moments within its atoms' spheres are 39% below the ground state's.", "The two spins conduct alike along every direction, so the current isn't polarised.", "Any mean free path isn't scaled to the converged plasma energies, and its convergence wasn't checked. With an eighth of the points on the mesh for the Fermi surface, the resistivity differs by up to 6%. For any spin that carries much of the current, the full mesh's density of states is within 3% of the converged one. The phonons' own mesh wasn't refined. At q = (0, 0.25, 0), q = (0, 0.25, 0.5), q = (0.5, 0, 0) and q = (0.5, 0, 0.5) in the reciprocal axes of the cell that is given, where a distortion would double the magnetic cell, the phonons are merely interpolated, so an instability there could be missed.", "In PBEsol the crystal relaxed again to a volume 10% smaller than the ground state's. So a difference from a value for the structure given may be partly the structure's.", "The remaining notes are on the crystal's structure and ground state.", "In its magnetic order, a distortion strains the crystal by up to 0.5% and shifts atoms by up to 0.06 Å, which is averaged out in the structure that is given."]}, "run_times": {"this_property": ["PBEsol single point (12 atoms, 48 k-points, spin-polarised): 12 s on 4 vCPUs (Intel Xeon).", "PBEsol single point (12 atoms, 504 k-points, spin-polarised): 24 s on 16 vCPUs (Intel Xeon).", "PBEsol relaxation (12 atoms, 180 k-points, spin-polarised, 8 steps): 28 s on 16 vCPUs (Intel Xeon).", "PBEsol DFPT electron–phonon coupling with its ground state and Boltzmann resistivity (12 atoms, 216 k-points, 8-point q-mesh, 4,096-point fine k- and q-mesh, spin-polarised): 1.7 h on 60 vCPUs (Intel Xeon).", "Together these used 100 vCPU-hours."]}}